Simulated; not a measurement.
{"series": "Single impacts of O on a rearranged form of amorphous SiO₂ with F, along the normal, aimed at a point 0.1 Å from the highest Si atom", "what_changes": "the impact's energy", "about": "These values are gathered from the members' own records, and the series may have further members that aren't given here. A pair of members is compared in the methods that have both. The methods disagree on it if two put it in opposite orders, each by more than any stated margin, and it's otherwise too close to tell if one is within that margin. Signs are counted likewise. A percentage is null where the mean size is within the margin. Agreement between methods doesn't show that they're right.", "quantities": [{"quantity": "the share of its energy that the projectile takes away, in %", "methods_and_checks": ["Each value is from one trajectory of a neutral atom into a slab at rest, by Born–Oppenheimer dynamics in VASP in the functional that is named. It hasn't been checked against measurements. The periodic cells are small, which can change what leaves and the damage. Such cells were tested against much larger ones with Ar, on a learned potential. Where either cell lost an atom off its top, both lost as many in about 70%. The counts of broken bonds differed by 28% of their mean. Bonds are judged by distance."], "members": [{"member": "5 eV", "note": "In r²SCAN: The O stays, and once relaxed lies 0.4 Å above the host's top, bonded to 1 Si and 1 O (1.45 to 1.66 Å). Nothing leaves within 233 fs. Once relaxed, atoms of the slab that have moved by over 1 Å: none. The furthest move is 0.93 Å. Bonds between its remaining atoms that are broken: 1 Si–O. New ones: none. Its own record lists a doubt.", "r²SCAN": 0.0}, {"member": "25 eV", "note": "In r²SCAN: The O is reflected, and keeps 5.49 eV (22.0% of its energy). Nothing else leaves within 131 fs. The computing time ran out before the impact was over, so the slab wasn't relaxed. The run in r²SCAN was stopped early, at 131 fs. Its own record lists a doubt.", "r²SCAN": 22.0}]}, {"quantity": "the projectile's greatest depth beneath the host's highest atom, in Å", "methods_and_checks": ["Each value is from one trajectory of a neutral atom into a slab at rest, by Born–Oppenheimer dynamics in VASP in the functional that is named. It hasn't been checked against measurements."], "members": [{"member": "5 eV", "note": "Its own record lists a doubt.", "r²SCAN": -0.08}, {"member": "25 eV", "note": "The run in r²SCAN was stopped early, at 131 fs. Its own record lists a doubt.", "r²SCAN": -0.62}]}, {"quantity": "the greatest kinetic energy of any of the slab's atoms, in eV", "methods_and_checks": ["Each value is from one trajectory of a neutral atom into a slab at rest, by Born–Oppenheimer dynamics in VASP in the functional that is named. It hasn't been checked against measurements."], "members": [{"member": "5 eV", "note": "Its own record lists a doubt.", "r²SCAN": 1.65}, {"member": "25 eV", "note": "The run in r²SCAN was stopped early, at 131 fs. Its own record lists a doubt.", "r²SCAN": 6.12}]}, {"quantity": "the potential energy at the step with the greatest force on the projectile, in eV", "methods_and_checks": ["Single points in VASP on structures from one r²SCAN trajectory for each member, counted from the slab at rest and the projectile far away. All the methods share those structures, and what an impact leaves is partly chance, so their agreement doesn't make a jump between members a trend. No such energy has been checked against a measurement."], "members": [{"member": "5 eV", "note": "Its own record lists a doubt.", "r²SCAN": 1.76, "r²SCAN+rVV10": 1.71, "PBEsol": 1.34, "RPBE": 1.8}, {"member": "25 eV", "note": "The run in r²SCAN was stopped early, at 131 fs. Its own record lists a doubt.", "r²SCAN": 10.28, "r²SCAN+rVV10": 10.21, "PBEsol": 9.3, "RPBE": 10.48}], "agreement": {"margin": 0.2, "all methods": {"on_each_member's_sign": {"agree": 2, "disagree": 0}, "on_each_pair's_order": {"agree": 1, "disagree": 0}}, "r²SCAN+rVV10 against r²SCAN": {"on_each_member's_sign": {"agree": 2, "disagree": 0}, "on_each_pair's_order": {"agree": 1, "disagree": 0}, "mean_difference": -0.06, "mean_absolute_difference_as_percent_of_the_mean_size": 1.0, "mean_absolute_difference_in_changes_between_members_as_percent_of_their_mean_size": 0.2}, "PBEsol against r²SCAN": {"on_each_member's_sign": {"agree": 2, "disagree": 0}, "on_each_pair's_order": {"agree": 1, "disagree": 0}, "mean_difference": -0.7, "mean_absolute_difference_as_percent_of_the_mean_size": 11.6, "mean_absolute_difference_in_changes_between_members_as_percent_of_their_mean_size": 6.6}, "RPBE against r²SCAN": {"on_each_member's_sign": {"agree": 2, "disagree": 0}, "on_each_pair's_order": {"agree": 1, "disagree": 0}, "mean_difference": 0.12, "mean_absolute_difference_as_percent_of_the_mean_size": 2.0, "mean_absolute_difference_in_changes_between_members_as_percent_of_their_mean_size": 1.9}}}]}